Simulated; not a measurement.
{"formula": "ZnTaO3", "space_group": "P-1", "property": "refractive index and optical absorption", "method": {"name": "r²SCAN by independent particles, moved to HSE06's gap, without excitons, local fields, phonons or spin–orbit coupling", "program": "dft", "known_error": "In our tests on 54 crystals with direct gaps over 1.2 eV, it missed the refractive index measured below the gap by 3% on average, while Abbe numbers were about a quarter too high, and absorption near the edge was often only half the measured."}, "notes": ["The onsets share the error of HSE06's gap. In our tests on 25 oxides of early transition metals to which it gave 2 to 4 eV, HSE06 missed the measured gap, mostly an edge of absorption, by 0.4 eV on average, and was usually too wide.", "Coordinates of k are in the reciprocal axes of the conventional cell.", "The remaining notes are on the crystal's structure and ground state.", "The gap of an oxide of Zn, Cd, In or tetravalent Sn in r²SCAN is often half the real one."], "values": {"refractive_index_at_long_wavelengths": 2.26, "electronic_permittivity": 5.11, "refractive_index_at_589_nm": 2.4, "refractive_index_at_589_nm_by_polarisation": {"perpendicular to the ab plane": 2.19, "along a": 2.41, "along b": 2.59}, "birefringence_at_long_wavelengths": 0.286, "birefringence_at_589_nm": 0.4, "abbe_number": 9.2, "onset_of_direct_absorption_at_1_per_μm_eV": 2.96, "onset_above_band_gap_eV": 0.28, "onset_of_direct_absorption_at_10_per_μm_eV": 3.04, "direct_absorption_at_589_nm_per_μm": 0, "efficiency_of_an_ideal_solar_cell_0.5_μm_thick_by_direct_absorption_percent": 4.5}, "structure": {"cell": {"a": 3.841, "b": 3.895, "c": 9.362, "alpha": 89.49, "beta": 78.11, "gamma": 87.16}, "sites": [["Zn", "2i", 0.223, 0.2854, 0.0046], ["Ta", "2i", 0.3246, 0.9655, 0.3519], ["O", "2i", 0.2027, 0.0055, 0.5926], ["O", "2i", 0.3285, 0.4876, 0.3537], ["O", "2i", 0.4244, 0.9919, 0.1449]], "relaxed_in": "r²SCAN", "starting_structure": "a calculated one from the Alexandria database"}, "ground_state": {"method": "r²SCAN", "program": "dft", "energy_above_hull_meV_per_atom": 122, "magnetic_order": "none"}, "notes_on_the_results": {"notes": ["Every transition is moved up by 0.57 eV, which makes the least direct gap 2.95 eV, as in HSE06. The band gap in HSE06 is 2.68 eV, and without phonons nothing is absorbed between the two.", "The transition across r²SCAN's least direct gap, at the zone-boundary point k = (0, 0.5, 0), is allowed: its Kane energy 2|p|²/m is 2.30 eV, as a mean over polarisations.", "Some polarisation reaches 1 per μm at 2.95 eV, and at 4.05 eV all of them do, a spread of 1.10 eV. The first polarisation lies nearly perpendicular to the ac plane and the last perpendicular to the ab plane, 88° apart.", "Up to 10 eV, the mean ε₂, smoothed, has peaks of 3.2 at 3.6 eV, 7.0 at 6.0 eV and 6.3 at 7.1 eV.", "Sunlight (AM1.5G) offers 4.2 mA/cm² above the band gap of 2.68 eV, of which a film 500 nm thick on a mirror, with no reflection at its front, absorbs 2.1 by direct transitions. With only the radiative loss of a perfect absorber with that gap, a film's efficiency would be 4.5%."]}, "run_times": {"this_property": ["HSE06 single point with band energies (10 atoms, 72 k-points, bands at 6 k-points): 17 s on 16 vCPUs (AMD EPYC).", "r²SCAN single point with independent-particle optics, 2 runs (10 atoms, 144 k-points): 18 s (1 k-point for the optics, 25 empty bands) and 7.4 min (41 empty bands) on 4 vCPUs (AMD EPYC).", "Together these used 35 vCPU-minutes."]}}